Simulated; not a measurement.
{"formula": "Sr3FeN3", "space_group": "Cmcm", "property": "lattice thermal conductivity", "of": {"temperature_K": 600}, "method": {"name": "the phonons' Boltzmann equation with three-phonon, four-phonon and isotope scattering but none by spins, and wave-like tunnelling between branches, on forces from r²SCAN", "program": "The DFT code, phono3py 4.13 and FourPhonon 1.3, with our own scripts for the force constants", "known_error": "In our test of r²SCAN near 300 K on 7 crystals with such strongly damped phonons, it was typically a factor of 1.4 from the measured value, and mostly too low. None of those was a metal or a magnet, or held hydrogen."}, "notes": ["The crystal is taken as perfectly ordered, and any mixing of its elements on one kind of site, as in a solid solution, would usually lower the conductivity, and greatly if their masses differ widely.", "The conductivity is a mean over directions, for the perfect lattice as it is at 0 K, whether or not that survives to this temperature.", "The strongest bonds set the cubic forces' share, which says little of a loosely held atom.", "The carriers' medians are weighted by the heat that each mode carries, and that of the free path needn't be the product of the other two. These medians follow whichever modes still carry the heat, so more scattering can raise them.", "Branches are counted from the lowest at each wavevector.", "The phonons' mesh has 450 wavevectors, and a listed mode's share of the heat is that of all its equivalent wavevectors together. The modes nearest Γ also stand for the longer waves that the mesh misses, so their shares, and those of the lowest frequencies, depend on the mesh.", "Tunnelling between branches is in the conductivity, and is left out of the shares of the heat and of the medians.", "An element's sites are numbered in the order in which the structure lists them.", "The heat capacity and the diffusivity too are the vibrations' alone.", "Wavevectors q are in the reciprocal axes of the conventional cell.", "The remaining notes are on the crystal's structure and ground state.", "r²SCAN can choose the wrong magnetic order, or give one to a crystal that really has none."], "caution": "Some of these results are doubtful; see the notes after them.", "values": {"conductivity_W_per_m_K": 2.1, "conductivity_by_axis_W_per_m_K": {"a": 1.8, "b": 2.0, "c": 2.4}, "isotopically_pure_conductivity_W_per_m_K": 2.1, "conductivity_in_100_nm_grains_W_per_m_K": 1.6, "conductivity_by_axis_within_one_100_nm_grain_W_per_m_K": {"a": 1.5, "b": 1.5, "c": 1.9}, "frequency_below_which_heat_is_carried_in_100_nm_grains_cm-1": {"50%": 59, "90%": 162}, "percent_of_heat_by_the_lowest_three_branches_in_100_nm_grains": 60, "lattice_thermal_diffusivity_mm2_per_s": 0.94, "isochoric_heat_capacity_MJ_per_m3_K": 2.21, "heat_carriers": {"median_free_path_nm": 15, "median_speed_km_per_s": 2.4, "median_lifetime_ps": 5.1, "percent_of_heat_capacity_that_carries_half_the_heat": 0.67}, "frequency_below_which_heat_is_carried_cm-1": {"50%": 48, "90%": 143}, "percent_of_heat_by_frequency_cm-1": {"0 to 25": 23, "25 to 50": 30, "50 to 75": 15, "75 to 100": 10, "100 to 125": 8, "125 to 150": 5, "150 to 175": 2, "175 to 200": 1, "200 to 225": 1, "225 to 250": 0, "over 250": 5}, "percent_of_heat_by_branch": {"1": 29, "2": 25, "3": 16, "4": 5, "5": 2, "6": 4, "7 to 42": 20}, "modes_that_carry_the_most_heat": [{"branch": 2, "at": "q = (0, 0, 1/9)", "equivalent_wavevectors": 2, "frequency_cm-1": 20, "speed_km_per_s": 2.9, "lifetime_ps": 74, "percent_of_heat": 4.7}, {"branch": 2, "at": "q = (0, 1/5, 0)", "equivalent_wavevectors": 2, "frequency_cm-1": 18, "speed_km_per_s": 2.8, "lifetime_ps": 88, "percent_of_heat": 4.5}, {"branch": 1, "at": "q = (1/5, 1/5, 0)", "equivalent_wavevectors": 4, "frequency_cm-1": 25, "speed_km_per_s": 2.5, "lifetime_ps": 43, "percent_of_heat": 3.8}, {"branch": 3, "at": "q = (0, 1/5, 1/9)", "equivalent_wavevectors": 4, "frequency_cm-1": 49, "speed_km_per_s": 5.0, "lifetime_ps": 9.0, "percent_of_heat": 2.9}, {"branch": 3, "at": "q = (1/5, 1/5, 1/9)", "equivalent_wavevectors": 8, "frequency_cm-1": 57, "speed_km_per_s": 4.5, "lifetime_ps": 6.0, "percent_of_heat": 2.9}, {"branch": 1, "at": "q = (1/5, 0, 0)", "equivalent_wavevectors": 2, "frequency_cm-1": 17, "speed_km_per_s": 2.2, "lifetime_ps": 66, "percent_of_heat": 2.8}, {"branch": 1, "at": "q = (0, 0, 1/9)", "equivalent_wavevectors": 2, "frequency_cm-1": 15, "speed_km_per_s": 2.2, "lifetime_ps": 68, "percent_of_heat": 2.7}, {"branch": 1, "at": "q = (1/5, 0, 1/9)", "equivalent_wavevectors": 4, "frequency_cm-1": 27, "speed_km_per_s": 2.7, "lifetime_ps": 19, "percent_of_heat": 1.9}], "heat_capacity_weighted_anharmonic_linewidth_percent_of_frequency": 6.0, "cubic_forces_at_classical_thermal_displacements_percent_of_harmonic": 27, "four_phonon_percent_of_heat_carrying_phonons_scattering": 10, "tunnelling_percent_of_conductivity": 15}, "structure": {"cell": {"a": 8.924, "b": 10.508, "c": 5.365}, "sites": [["Sr", "4c", 0, 0.1089, 0.25], ["Sr", "8g", 0.2132, 0.3797, 0.25], ["Fe", "4c", 0, 0.6999, 0.25], ["N", "4c", 0, 0.8727, 0.25], ["N", "8g", 0.1887, 0.6365, 0.25]], "relaxed_in": "r²SCAN", "starting_structure": "a guess, made by putting other elements into a known structure and scaling its cell"}, "ground_state": {"method": "r²SCAN", "program": "dft", "energy_above_hull_meV_per_atom": 55, "magnetic_order": "antiferromagnetic"}, "notes_on_the_results": {"notes": ["The force constants were fitted to the forces in 50 randomly displaced supercells, without the long-range forces of Born charges, which couldn't be calculated.", "The forces are those of the antiferromagnetic state that was calculated, at 0 K. Its spins then have less symmetry than the crystal, so the fit averages the force constants over their domains, and misses the harmonic forces by 4.5%. Heat that the spins carry is left out, and so is their scattering of phonons. That scattering would lower the lattice's part, above all where the spins are disordered. In our test at 300 K, MnF₂, MnO and MnTe, and NiO and Fe₂O₃ with a U, came out at 0.7 to 1.4 times their measured conductivities, but Cr₂O₃ at 3.4 times.", "The conductivity would be 11% higher without four-phonon scattering, and 1% lower in the relaxation-time approximation.", "Our own correction for the longest sound waves, which phono3py's mesh samples poorly, gives 13% of the conductivity.", "The grains' walls are taken to scatter every phonon. The conductivity in grains includes 0.32 W/(m K) of tunnelling, which was calculated again with the walls' scattering added to the modes' widths. The values by axis within one grain include tunnelling.", "Tunnelling isn't calculated again for the mean values without four-phonon scattering and with one isotope of each element, but is held at 0.32 W/(m K).", "By the fitted force constants, the lowest optical mode at Γ is 70 cm⁻¹, with 96% of its kinetic energy on Sr (48% on Sr2 and 48% on Sr1); and the lowest mode of the waves that double the cell, at the zone-boundary point q = (1, 0, 0), is 30 cm⁻¹, with 64% of its kinetic energy on Sr (63% on Sr2), 19% on N (17% on N2) and 17% on Fe. Under 40 cm⁻¹ the fit can be off by tens of cm⁻¹, and can hide a weak instability. A mode can be low because its atoms are heavy, so these shares needn't show which atom is held most loosely.", "At 600 K its phonons are strongly damped. Heat then also shifts their frequencies, which is left out, and can change the value by a third or more.", "A separate calculation of its harmonic spectrum, by frozen waves, found no imaginary mode at its own wavevectors.", "The remaining notes are on the crystal's structure and ground state.", "The crystal lies 55 meV per atom above another structure of this formula, one from the Materials Project in space group P6_3/m.", "Without a U, the gap in r²SCAN of a compound with moments on an open d shell can be several times too narrow."]}, "run_times": {"this_property": ["Drawing of randomly displaced supercells: 2 s on 4 vCPUs (Intel Xeon).", "r²SCAN single point, 54 runs (spin-polarised): from 47 s (84 atoms, 12 k-points) to 30 min (140 atoms, 20 k-points) on 16 vCPUs, summing to 4.5 h.", "PBEsol+U single point, 8 runs (28 atoms, spin-polarised): from 13 s (32 k-points) to 35 s (96 k-points) on 16 vCPUs, summing to 3.2 min.", "PBEsol+U search for the lowest filling of the orbitals (28 atoms, 8 k-points, spin-polarised, light settings): 9 s on 4 vCPUs (AMD EPYC).", "PBEsol+U relaxation (28 atoms, 48 k-points, spin-polarised, 6 steps): 44 s on 16 vCPUs (Intel Xeon).", "PBEsol+U single point with band energies, 2 runs (28 atoms, 96 k-points, spin-polarised): 32 s (bands at 5 k-points) and 54 s (bands at 87 k-points) on 16 vCPUs (Intel Xeon).", "phono3py and FourPhonon, phonon Boltzmann transport with three-phonon scattering and randomly sampled four-phonon processes, after a fit of force constants to given forces (14 atoms, 450 three-phonon q-points): 3.2 min on 16 vCPUs (Intel Xeon).", "Together these used 75 vCPU-hours."]}}